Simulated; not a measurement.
{"formula": "Li3Pm2YTe6", "space_group": "C2/m", "property": "effective masses", "method": {"name": "r²SCAN+rVV10 without spin–orbit coupling or phonons, as the bare bands' conductivity masses, averaged over each edge's carriers at 300 K", "program": "Our DFT code and BoltzTraP2 26.3.1", "known_error": "We have no test with 4f electrons in the core, and in our tests against HSE06 with spin–orbit coupling, r²SCAN's mean masses were 8% off for the electrons of 12 semiconductors and 13% off for the holes of nine, which were mostly too light."}, "notes": ["A carrier's mass is the harmonic mean over directions.", "The distance to the next band is the least at one k-point, among the states within 0.1 eV of the edge.", "Spin–orbit coupling on its heavy atoms can change the masses markedly.", "Real 4f levels, which are left out, can lie within the gap, and then take the place of a band edge.", "Coordinates of k are in the reciprocal axes of the conventional cell.", "The remaining notes are on the crystal's structure and ground state.", "Pm is calculated as trivalent, with its 4f electrons held in the core, so their moment and levels are left out. Its PAW file is pslibrary's, regenerated with an added f projector that was set by agreement with VASP.", "Without spin–orbit coupling, a narrow gap in r²SCAN+rVV10 of a compound of Sb, Te, Hg or Tl can be too wide as well as too narrow.", "With spin–orbit coupling a gap in r²SCAN+rVV10 is usually too narrow, so it needn't be nearer the real one than the gap without.", "The ground state's values with spin–orbit coupling are our DFT code's without it, plus the changes that VASP finds in r²SCAN, since our DFT code can't add it with our PAW files that hold 4f electrons in the core."], "caution": "Some of these results are doubtful; see the notes after them.", "structure": {"cell": {"a": 7.592, "b": 13.149, "c": 7.481, "beta": 109.73}, "sites": [["Li", "2a", 0, 0, 0], ["Li", "4g", 0, 0.333, 0], ["Pm", "4h", 0, 0.1667, 0.5], ["Y", "2d", 0, 0.5, 0.5], ["Te", "4i", 0.2583, 0, 0.7581], ["Te", "8j", 0.2499, 0.1638, 0.2408]], "relaxed_in": "r²SCAN+rVV10", "starting_structure": "a calculated one from the Alexandria database"}, "values": {"electron_mass_mₑ": 0.39, "electron_masses_by_direction_mₑ": {"along a": 0.37, "along b": 0.37, "normal to the ab plane": 0.46}, "electron_density_of_states_mass_mₑ": 1.0, "effective_density_of_conduction_states_at_300_K_per_cm3": 2.7e+19, "conduction_bottom_at": "zone-boundary point k = (0.5, 0.5, −0.5)", "distance_to_the_next_conduction_band_eV": 0.38, "hole_mass_mₑ": 0.54, "hole_masses_by_direction_mₑ": {"normal to the ab plane": 0.24, "along a": 1.4, "along b": 1.4}, "hole_density_of_states_mass_mₑ": 1.1, "effective_density_of_valence_states_at_300_K_per_cm3": 2.9e+19, "valence_top_at": "Γ", "distance_to_the_next_valence_band_eV": 0.02}, "ground_state": {"method": "r²SCAN+rVV10", "program": "our DFT code", "energy_above_hull_meV_per_atom": 0, "magnetic_order_without_4f_moments": "none"}, "notes_on_the_results": {"notes": ["HSE06 puts the conduction bottom at zone-boundary point k = (0, 1, 0), so the electrons' masses may differ from these.", "The remaining notes are on the crystal's structure and ground state.", "The ground state's band edges weren't searched for again with spin–orbit coupling, so its gap with that may be too wide."]}, "run_times": {"this_property": ["Our DFT code, r²SCAN+rVV10 single point with band energies, 6 runs (12 atoms, 3×3×3 k-mesh): from 11 s (bands at 55 k-points) to 35 s (bands at 320 k-points) on 16 vCPUs (Intel Xeon), summing to 2.1 min.", "BoltzTraP2, band interpolation and Boltzmann transport (12 atoms, 5 bands, 657 irreducible k-points): 21 s on 4 vCPUs (Intel Xeon).", "Together these used 36 vCPU-minutes."]}}